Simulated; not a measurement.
{"formula": "LaFe2Si", "space_group": "R-3m", "property": "orbital make-up of the electronic states", "method": {"name": "r²SCAN, with Löwdin's projections of the states", "program": "our DFT code", "known_error": "In our tests on 61 crystals, our DFT code and VASP agreed within 0.05 eV on a centre and 1 point on a share nine times in ten, but another choice of orbitals often changes a share by 10 to 60% of itself, and typically moves a centre by 0.1 eV, or by 0.3 for an early metal's d and 0.7 for a metal's p."}, "notes": ["Our DFT code projects the states on free atoms' orbitals, made orthogonal by Löwdin's method, and our own script averages over energy, so counts and shares are approximate.", "A shell's centre is the mean energy of the middle 80% of its filled states, over all its element's atoms, and its marks are the means around their 10% and 90% points. Its count includes its share of the bonds, so a formally empty shell has one too.", "Energies are from the Fermi level, and states are counted down to −12 eV, or −17 for La 5d and Si 3p. A shell may have gaps between its marks, so its centre is a mean and needn't be a level. Weight in a distant band can pull a mark far out, and the centre too.", "Densities of states are of both spins, and are converged to about 5%, except beside narrow peaks and in dips. Those at the Fermi level are averaged over about 0.1 eV, so beside a steep edge they take in its tail.", "The rest of the states lies in shells that aren't named, such as most elements' outer s, or in no orbital, as between the atoms. Most metals' empty p shells aren't projected on, so their neighbours' counts and shares take in part of that weight.", "The d shell of La is wide enough to take in part of the neighbours' states, so its weight in the filled states and at the Fermi level can be too high.", "The f shell of La is empty in the free atom, so its count is mixed in from other states, and its weight in the filled states and at the Fermi level depends much on the projection.", "The remaining notes are on the crystal's structure and ground state.", "r²SCAN puts the magnetic metals Cr, Fe and Co too low in energy beside many of their compounds, so one that has been made can seem unstable, most of all where that element is among its competing phases.", "r²SCAN can give a metal moments that are too large, or that the real one lacks, and can choose the wrong order."], "values": {"filled_shells": {"La 5d": {"electrons_per_atom": 2.2, "centre_eV": -2.0, "lower_mark_eV": -5.8, "upper_mark_eV": -0.5}, "La 4f": {"electrons_per_atom": 0.2, "centre_eV": -1.44, "lower_mark_eV": -3.8, "upper_mark_eV": -0.4}, "Fe 3d": {"electrons_per_atom": 6.9, "centre_eV": -2.13, "lower_mark_eV": -4.1, "upper_mark_eV": -0.7}, "Si 3p": {"electrons_per_atom": 3.2, "centre_eV": -3.35, "lower_mark_eV": -5.3, "upper_mark_eV": -0.9}}, "states_at_the_fermi_level_per_eV_per_atom": 0.45, "mean_states_per_eV_per_atom_in_ranges_from_the_fermi_level": {"−1.5 to 0 eV": 1.2, "−0.3 to 0 eV": 0.35, "0 to 0.3 eV": 0.57, "0 to 1.5 eV": 0.79}, "shares_at_the_fermi_level_percent": {"Fe 3d": 51, "La 5d": 20, "Si 3p": 17, "La 4f": 2, "the rest": 9}, "states_at_the_fermi_level_per_eV_per_atom_of_its_element": {"La 5d": 0.36, "La 4f": 0.034, "Fe 3d": 0.46, "Si 3p": 0.31}}, "structure": {"cell": {"a": 4.093, "c": 15.619}, "sites": [["La", "3a", 0, 0, 0], ["Fe", "6c", 0, 0, 0.1847], ["Si", "3b", 0, 0, 0.5]], "relaxed_in": "r²SCAN", "starting_structure": "a calculated one from the Alexandria database"}, "ground_state": {"method": "r²SCAN", "program": "our DFT code", "energy_above_hull_meV_per_atom": 155, "magnetic_order": "antiferromagnetic"}, "notes_on_the_results": {"notes": ["Within 1.5 eV of the Fermi level the density of states, per eV and atom and averaged over about 0.1 eV, is highest (1.85) at −1.35 eV. It stays above half of that from −1.93 to −0.38 eV, which reaches beyond those 1.5 eV. Within 1.5 eV of the Fermi level it is lowest (0.34) at −0.15 eV."]}, "run_times": {"this_property": ["Our DFT code, r²SCAN single point with density of states (8 atoms, 10×10×10 k-mesh, 19×19×19 k-mesh for the density of states, spin-polarised): 84 s on 16 vCPUs (Intel Xeon)."]}}